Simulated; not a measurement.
{"reaction": "[Zn(H₂O)₆]²⁺ + C₆H₁₅NO₃ ⇌ [Zn(C₆H₁₅NO₃)(H₂O)₂]²⁺ + 4 H₂O", "what": "Binding of C₆H₁₅NO₃, to give Zn(II) with 1 × triethanolamine, at a net charge of +2", "ligand": {"name": "triethanolamine", "as_a_neutral_molecule": "C₆H₁₅NO₃", "SMILES_without_its_movable_protons,_and_with_its_donors_numbered": "[N:1](CC[O-:2])(CC[O-:3])CC[O-:4]"}, "about": "An equilibrium in water at 25 °C and infinite dilution, of the sort that decides what wet etches, cleans and polishes dissolve and keep in solution. A complex here has one central atom, and is given in its lowest form found, with whatever number of bound waters that has. Ions and ligands are crossed to fill series, so many of these species would really precipitate, polymerise or react further, or form too slowly to be seen, and none of that is considered.", "series": ["Binding of C₆H₁₅NO₃, to give M(II) with 1 × triethanolamine, at a net charge of +2", "Binding of L, with a charge of 0, to give Zn(II) with 1 × L, at a net charge of +2", "Binding of C₆H₁₅NO₃, to give Zn(II) with n × triethanolamine, at a net charge of +2"], "method": {"solvent": "There are two models of the water, both inside a continuum. The fuller one gives each solute 12 explicit outer waters, beyond any that are bound to its centre. The other has no outer waters. The continuum has no hydrogen bonds, and hydrates small or highly charged ions too weakly, so without outer waters a reaction that neutralises charge is often too favourable by many powers of ten.", "structures": "The learned potential OrbMol-v2, with a cheap continuum and corrections from DFT, searched the number of bound waters, the donors, the protons' places, the shape and the conformation. The lowest forms were then relaxed in B3LYP-D4 by PySCF, in C-PCM water with SMD's radii, with def2-SVP on H to F, def2-TZVP on heavier atoms (less the main groups' f functions), and diffuse functions on N, chalcogens and halogens. They were ranked by their free energy in ωB97M-V, the main method, less 8 kJ/mol for each bound water, which is our estimate of its gain from outer waters. The lowest was given outer waters, as were any close second and any likely form with one or two more bound waters, which may last only among outer ones. The lowest of those was then taken, by that method and the potential's vibrations, or by DFT's own where those were in doubt. It's used in every method. The model with no outer waters uses the form from which that cluster was begun, which needn't be its own lowest. Except under its clusters, a species is described below as it is with no outer waters.", "outer_waters": "The learned potential searched about 250 arrangements of the outer waters on that form, and B3LYP-D4 relaxed the whole of the likeliest cluster in which the solute keeps its protons and ligands. Its vibrations are from one-sided differences of DFT's forces, less the potential's estimate of their anharmonic error. A solute X has the chemical potential of X(H₂O)₁₂, less that of (H₂O)₁₂ at a twelfth of the liquid's concentration. One minimum so stands for the liquid's many arrangements. Bound waters may come off as it relaxes, which leaves more than 12 outer ones, and those further ones are subtracted at water's own chemical potential. The solute's conformation isn't searched again among the waters, so it may keep an inner hydrogen bond that they would really open. A free ligand, or an ion with only water's ligands, usually has the mean of two or three independent searches. Any CCSD(T) value with outer waters is ωB97M-V's, plus what CCSD(T) changes in the reaction without them, in which each proton is for this counted as H₃O⁺ less H₂O. There is none if a species has another form among the waters.", "free_energies": "All methods share the terms for nuclear motion: a rigid rotor with B3LYP-D4's unscaled harmonic vibrations, from differences of its forces, with Grimme's free-rotor entropy for modes under about 100 cm⁻¹. Small imaginary wavenumbers, which waters' nearly free turns often give, count as real. The terms include the spin's multiplicity and the symmetry number, which for a complex and its clusters is that of its donors on the nearest ideal polyhedron, halved if it's chiral and its ligand isn't. A linear complex has the whole molecule's, if that is larger. Other forms, conformers and orbital degeneracy aren't counted. Solutes are at 1 mol/L, and water is the pure liquid.", "energies": "Final energies are single points by PySCF, in the def2-TZVPD basis with density fitting, in SMD's continuum of water at 25 °C, with SMD18's radii for Br and I and at least 2 Å for each metal. Elements past Kr have def2's scalar-relativistic core potentials, and there is no other relativity, no spin–orbit coupling and no counterpoise correction. The second continuum is C-PCM, with 1.2 times the van der Waals radii (1.32 Å for H, and at least 2.4 Å for metals) and no surface tensions. The values in a vacuum are on the same structures. There most ions with two or more negative charges don't bind their last electrons, which only the basis holds in.", "water": "With outer waters, a water molecule's chemical potential is the step from (H₂O)₁₂ to (H₂O)₁₃, by the means of about 16 searches of each. Without them, it's that of one molecule in the continuum, at 55.34 mol/L.", "properties": "Charges, spins and Wiberg's bond orders are of ωB97M-V's orbitals in SMD, in intrinsic atomic orbitals that are built on the free atoms' Hartree–Fock orbitals. The frontier levels are that calculation's too, where the lowest empty one is often a diffuse state, and the dipole is about the centre of mass.", "tests": "Of 464 species that were searched again with twice the starts, 13 came out over 14 kJ/mol lower with outer waters, which is 2.5 powers of ten in a constant, and 13 as much higher. The largest fall was 25 kJ/mol. Of 925 searches of outer waters on ions that had several, 1 ended over 25 kJ/mol above their middle one, or the lower of two. Such a stray is left out, but wouldn't be noticed in a complex with a ligand, which nearly always has only one. In 189 reactions with no outer waters, ωB97M-V/def2-QZVPPD was 2.9 kJ/mol from the main method on average (4.2% of their free energies' mean size). In 189 reactions with no outer waters, ωB97M-V by Psi4 was 0.9 kJ/mol from the main method on average (1.3% of their free energies' mean size).", "runs": "The runs below include those on rival forms, whose warnings needn't apply to the forms that are used."}, "results": [{"model": "with 12 outer waters", "equation": "[Zn(H₂O)₆]²⁺ + C₆H₁₅NO₃ ⇌ [Zn(C₆H₁₅NO₃)(H₂O)₂]²⁺ + 4 H₂O", "known_error": "Against 553 binding constants that were measured, or follow from measured constants, ωB97M-V's values with 12 outer waters were 2.5 powers of ten off on average (50% of their mean size), with a mean error of +1.8. The other methods' average misses were: PBE0-D3(BJ) 3.3, r²SCAN-D4 2.9, CCSD(T) 2.5 (on 131). Between like-charged cases that differ only in the ion or the ligand, the 2741 changes were off by 67% of their measured mean size, and 92% of the 1754 of a power of ten or more had the right sign. Within one oxidation state, the 2708 changes were off by 67% of their measured mean size, and 92% of the 1736 of a power of ten or more had the right sign. The check of ωB97M-V, whose marks were 2 powers of ten, 50% and 85%, was missed. For the 80 with a ligand that we class, like this one, as binding by three or more donors, the mean error was +6.2, with a standard deviation of 4.0. For the 78 with this case's charges, the mean error was +2.4, with a standard deviation of 1.8. For the 45 with this ion, the mean error was +2.7, with a standard deviation of 2.1. For the 4 with this ligand, the mean error was +5.7.", "scatter": "Independent searches of one solute's outer waters scatter by about 6 kJ/mol, which here is a standard deviation of about 1.3 in the value.", "log₁₀ K of binding": {"ωB97M-V": 6.8, "PBE0-D3(BJ)": 8.8, "r²SCAN-D4": 6.7}, "agreement": "The 3 methods agree in sign, and span 2.1, or 31% of ωB97M-V's value. They share the structures and the model of the water, whose errors aren't in that spread."}, {"model": "with no outer waters", "equation": "[Zn(H₂O)₆]²⁺ + C₆H₁₅NO₃ ⇌ [Zn(C₆H₁₅NO₃)(H₂O)₂]²⁺ + 4 H₂O", "known_error": "Against 553 binding constants that were measured, or follow from measured constants, ωB97M-V's values with no outer waters were 9.3 powers of ten off on average (185% of their mean size), with a mean error of +9.3. The other methods' average misses were: PBE0-D3(BJ) 10.0, r²SCAN-D4 10.1, LC-ωPBE-D3(BJ) 10.4, CCSD(T) 9.1 (on 188). Between like-charged cases that differ only in the ion or the ligand, the 2741 changes were off by 121% of their measured mean size, and 93% of the 1754 of a power of ten or more had the right sign. Within one oxidation state, the 2708 changes were off by 120% of their measured mean size, and 93% of the 1736 of a power of ten or more had the right sign. The check of ωB97M-V, whose marks were 2 powers of ten, 50% and 85%, was missed. For the 80 with a ligand that we class, like this one, as binding by three or more donors, the mean error was +16.8, with a standard deviation of 9.9. For the 78 with this case's charges, the mean error was +4.3, with a standard deviation of 3.5. For the 45 with this ion, the mean error was +8.0, with a standard deviation of 5.3. For the 4 with this ligand, the mean error was +8.6.", "log₁₀ K of binding": {"ωB97M-V": 9.7, "PBE0-D3(BJ)": 9.6, "r²SCAN-D4": 8.0, "LC-ωPBE-D3(BJ)": 12.3}, "agreement": "The 4 methods agree in sign, and span 4.3, or 44% of ωB97M-V's value. They share the structures and the model of the water, whose errors aren't in that spread.", "in_another_continuum": {"ωB97M-V in C-PCM": 9.0}}], "free_energy's_parts_kJ_per_mol": {"ωB97M-V energy in a vacuum": -53.6, "ωB97M-V SMD solvation": 50.3, "B3LYP-D4 nuclear motion, with spin and symmetry": -52.0, "total with no outer waters": -55.3, "ωB97M-V change to the model with outer waters": 16.7, "total with 12 outer waters": -38.6}, "species": [{"species": "[Zn(H₂O)₆]²⁺", "spin": "singlet", "coordination_number": 6, "shape": "octahedral", "bonds_to_the_centre": [{"donor": "H₂O", "B3LYP-D4_lengths_Å": [2.12, 2.12, 2.121, 2.125, 2.128, 2.128], "ωB97M-V_bond_orders": [0.11, 0.11, 0.11, 0.11, 0.11, 0.11]}], "ωB97M-V_charges_e": {"Zn": 1.58, "H₂O, on average": 0.07}, "most_positive_proton": {"on": "O", "ωB97M-V_charge_e": 0.436, "B3LYP-D4_bond_length_Å": 0.971}, "ωB97M-V_levels_eV": {"highest filled": -12.048, "lowest empty": 0.319}, "ωB97M-V_dipole_D": 6.14, "ωB97M-V_SMD_solvation_energy_kJ_per_mol": -912.2, "B3LYP-D4_zero_point_energy_kJ_per_mol": 382.4, "B3LYP-D4_symmetric_stretch_of_the_bonds_to_the_centre_cm⁻¹": 347, "symmetry_number": 24, "searched": {"relaxations by the learned potential": 264, "constitutions ranked by DFT": 9, "forms that DFT began to relax": 6}, "other_forms": [{"form": "[Zn(H₂O)₅]²⁺", "spin": "singlet", "shape": "trigonal bipyramidal", "donors": {"H₂O": 5}, "free_energy_above_it_with_no_outer_waters_kJ_per_mol": {"ωB97M-V": 15.4, "PBE0-D3(BJ)": 12.4, "r²SCAN-D4": 18.5, "LC-ωPBE-D3(BJ)": 10.0}}], "its_clusters_with_outer_waters": [{"hydrogen_bonds_given_to_the_outer_waters": 12, "hydrogen_bonds_taken_from_them": 5, "ωB97M-V_charge_on_them_e": 0.56, "B3LYP-D4_bonds_to_the_centre_Å": {"H₂O": [2.102, 2.126, 2.15, 2.161, 2.169, 2.171]}, "ωB97M-V_chemical_potential_less_that_with_no_outer_waters_kJ_per_mol": -14.2}, {"hydrogen_bonds_given_to_the_outer_waters": 12, "hydrogen_bonds_taken_from_them": 5, "ωB97M-V_charge_on_them_e": 0.54, "B3LYP-D4_bonds_to_the_centre_Å": {"H₂O": [2.125, 2.137, 2.139, 2.141, 2.162, 2.184]}, "ωB97M-V_chemical_potential_less_that_with_no_outer_waters_kJ_per_mol": -15.3}, {"hydrogen_bonds_given_to_the_outer_waters": 11, "hydrogen_bonds_taken_from_them": 4, "ωB97M-V_charge_on_them_e": 0.56, "B3LYP-D4_bonds_to_the_centre_Å": {"H₂O": [2.119, 2.123, 2.126, 2.138, 2.162, 2.198]}, "ωB97M-V_chemical_potential_less_that_with_no_outer_waters_kJ_per_mol": -17.9}]}, {"species": "C₆H₁₅NO₃", "spin": "singlet", "the_ligands'_movable_protons_are_on": {"alcohol O": 3}, "most_positive_proton": {"on": "O", "ωB97M-V_charge_e": 0.411, "B3LYP-D4_bond_length_Å": 0.968}, "ωB97M-V_most_negative_donor's_charge_e": -0.67, "ωB97M-V_levels_eV": {"highest filled": -8.46, "lowest empty": 1.077}, "ωB97M-V_dipole_D": 6.07, "ωB97M-V_SMD_solvation_energy_kJ_per_mol": -57.6, "B3LYP-D4_zero_point_energy_kJ_per_mol": 579.6, "symmetry_number": 1, "searched": {"relaxations by the learned potential": 220, "constitutions ranked by DFT": 2, "forms that DFT began to relax": 4}, "its_clusters_with_outer_waters": [{"hydrogen_bonds_given_to_the_outer_waters": 1, "hydrogen_bonds_taken_from_them": 5, "ωB97M-V_charge_on_them_e": -0.24, "ωB97M-V_chemical_potential_less_that_with_no_outer_waters_kJ_per_mol": 10.8}, {"hydrogen_bonds_given_to_the_outer_waters": 1, "hydrogen_bonds_taken_from_them": 5, "ωB97M-V_charge_on_them_e": -0.21, "ωB97M-V_chemical_potential_less_that_with_no_outer_waters_kJ_per_mol": 9.1}, {"hydrogen_bonds_given_to_the_outer_waters": 1, "hydrogen_bonds_taken_from_them": 5, "ωB97M-V_charge_on_them_e": -0.22, "ωB97M-V_chemical_potential_less_that_with_no_outer_waters_kJ_per_mol": 4.8}]}, {"species": "[Zn(C₆H₁₅NO₃)(H₂O)₂]²⁺", "spin": "singlet", "coordination_number": 6, "shape": "distorted octahedral", "opposite_each_other": ["H₂O and alcohol OH of C₆H₁₅NO₃", "H₂O and amine N of C₆H₁₅NO₃", "alcohol OH of C₆H₁₅NO₃ and alcohol OH of C₆H₁₅NO₃"], "bonds_to_the_centre": [{"donor": "amine N of C₆H₁₅NO₃", "B3LYP-D4_lengths_Å": [2.148], "ωB97M-V_bond_orders": [0.14]}, {"donor": "alcohol OH of C₆H₁₅NO₃", "B3LYP-D4_lengths_Å": [2.15, 2.159, 2.167], "ωB97M-V_bond_orders": [0.1, 0.1, 0.1]}, {"donor": "H₂O", "B3LYP-D4_lengths_Å": [2.074, 2.131], "ωB97M-V_bond_orders": [0.13, 0.11]}], "ωB97M-V_charges_e": {"Zn": 1.55, "C₆H₁₅NO₃": 0.3, "H₂O, on average": 0.08}, "the_ligands'_movable_protons_are_on": {"alcohol O, bound to the centre": 3}, "most_positive_proton": {"on": "O", "ωB97M-V_charge_e": 0.44, "B3LYP-D4_bond_length_Å": 0.972}, "ωB97M-V_levels_eV": {"highest filled": -10.072, "lowest empty": 0.339}, "ωB97M-V_dipole_D": 6.63, "ωB97M-V_SMD_solvation_energy_kJ_per_mol": -796.3, "B3LYP-D4_zero_point_energy_kJ_per_mol": 720.4, "symmetry_number": 1, "searched": {"relaxations by the learned potential": 264, "constitutions ranked by DFT": 24, "forms that DFT began to relax": 9}, "other_forms": [{"form": "[Zn(C₆H₁₅NO₃)(H₂O)₃]²⁺", "spin": "singlet", "shape": "octahedral", "donors": {"amine N of C₆H₁₅NO₃": 1, "alcohol OH of C₆H₁₅NO₃": 2, "H₂O": 3}, "the_ligands'_movable_protons_are_on": {"alcohol O": 1, "alcohol O, bound to the centre": 2}, "free_energy_above_it_with_no_outer_waters_kJ_per_mol": {"ωB97M-V": 10.0, "PBE0-D3(BJ)": 7.6, "r²SCAN-D4": 4.9, "LC-ωPBE-D3(BJ)": 14.9}}, {"form": "[Zn(C₆H₁₅NO₃)(H₂O)]²⁺", "spin": "singlet", "shape": "trigonal bipyramidal", "donors": {"amine N of C₆H₁₅NO₃": 1, "alcohol OH of C₆H₁₅NO₃": 3, "H₂O": 1}, "the_ligands'_movable_protons_are_on": {"alcohol O, bound to the centre": 3}, "free_energy_above_it_with_no_outer_waters_kJ_per_mol": {"ωB97M-V": 6.6, "PBE0-D3(BJ)": 1.6, "r²SCAN-D4": 7.4, "LC-ωPBE-D3(BJ)": 0.2}}], "B3LYP-D4_harmonic_wavenumbers_cm⁻¹": "66 83 90 108 121 125 136 156 158 160 190 210 212 241 268 277 282 306 312 343 350 370 395 399 410 423 457 490 554 564 565 609 623 764 869 869 897 919 926 1019 1041 1049 1068 1070 1073 1080 1146 1162 1192 1218 1231 1252 1271 1277 1291 1313 1339 1372 1385 1402 1429 1433 1438 1447 1458 1469 1476 1481 1500 1575 1588 3044 3046 3062 3066 3068 3073 3116 3118 3126 3129 3134 3146 3743 3749 3774 3777 3785 3819 3829", "B3LYP-D4_atoms_Å": "Zn 0.000 0.000 0.000; N 1.323 1.150 1.242; C 2.663 1.225 0.598; C 2.623 1.011 -0.910; O 1.813 -0.152 -1.163; C 0.668 2.469 1.390; C 0.211 3.034 0.054; O -0.523 2.004 -0.637; C 1.370 0.412 2.528; C 1.569 -1.080 2.312; O 0.551 -1.537 1.399; H 3.297 0.446 1.038; H 3.136 2.196 0.815; H 3.647 0.838 -1.276; H 2.201 1.871 -1.448; H 1.343 3.194 1.877; H -0.206 2.329 2.040; H -0.442 3.901 0.232; H 1.059 3.360 -0.565; H 0.413 0.579 3.040; H 2.174 0.795 3.180; H 2.559 -1.306 1.891; H 1.467 -1.604 3.274; O -1.806 0.099 1.126; O -0.918 -1.160 -1.453; H 1.708 -0.287 -2.118; H -0.598 2.215 -1.581; H 0.786 -2.409 1.042; H -2.167 -0.755 1.415; H -2.541 0.564 0.693; H -1.887 -1.093 -1.492; H -0.607 -1.040 -2.366", "forms_compared_with_outer_waters": {"about": "Each is from its own search, and as DFT left it. Their free energies are by ωB97M-V and the learned potential's vibrations, and are unsure by about 10 kJ/mol. ", "forms": [{"form": "[Zn(C₆H₁₅NO₃)(H₂O)₂]²⁺", "spin": "singlet", "shape": "octahedral", "donors": {"amine N of C₆H₁₅NO₃": 1, "alcohol OH of C₆H₁₅NO₃": 3, "H₂O": 2}, "the_ligands'_movable_protons_are_on": {"alcohol O, bound to the centre": 3}, "free_energy_kJ_per_mol": 0}, {"form": "[Zn(C₆H₁₅NO₃)(H₂O)₃]²⁺", "spin": "singlet", "shape": "octahedral", "donors": {"amine N of C₆H₁₅NO₃": 1, "alcohol OH of C₆H₁₅NO₃": 2, "H₂O": 3}, "the_ligands'_movable_protons_are_on": {"alcohol O": 1, "alcohol O, bound to the centre": 2}, "free_energy_kJ_per_mol": 15}]}, "its_clusters_with_outer_waters": [{"hydrogen_bonds_given_to_the_outer_waters": 6, "hydrogen_bonds_taken_from_them": 4, "ωB97M-V_charge_on_them_e": 0.35, "B3LYP-D4_bonds_to_the_centre_Å": {"amine N of C₆H₁₅NO₃": [2.145], "alcohol OH of C₆H₁₅NO₃": [2.162, 2.175, 2.226], "H₂O": [2.067, 2.103]}, "ωB97M-V_chemical_potential_less_that_with_no_outer_waters_kJ_per_mol": -27.0}], "the_first_cluster's_B3LYP-D4_atoms_Å": "Zn 0.000 0.000 0.000; N 1.338 1.280 1.082; C 2.611 1.416 0.328; C 2.459 1.198 -1.174; O 1.672 0.018 -1.391; C 0.599 2.551 1.238; C 0.024 3.060 -0.079; O -0.632 1.988 -0.778; C 1.539 0.601 2.384; C 1.817 -0.884 2.205; O 0.779 -1.454 1.396; H 3.313 0.667 0.712; H 3.058 2.408 0.509; H 3.459 1.067 -1.616; H 1.975 2.047 -1.673; H 1.247 3.334 1.670; H -0.221 2.365 1.944; H -0.699 3.861 0.138; H 0.809 3.479 -0.724; H 0.617 0.725 2.968; H 2.364 1.064 2.953; H 2.790 -1.061 1.721; H 1.834 -1.368 3.194; O -1.715 0.141 1.208; O -0.864 -1.388 -1.265; H 1.332 -0.003 -2.336; H -0.510 2.122 -1.765; H 1.093 -2.327 1.001; H -1.936 -0.715 1.650; H -2.507 0.461 0.728; H -1.729 -1.092 -1.690; H -0.294 -1.671 -1.998; O 2.958 -0.924 -5.333; H 2.807 -1.745 -5.827; H 3.677 -1.139 -4.718; O -3.162 -0.692 -2.323; H -3.731 -1.427 -1.982; H -3.374 0.111 -1.793; O -1.586 -1.154 -4.577; H -2.213 -0.974 -3.840; H -1.611 -2.115 -4.697; O -4.424 -2.924 -1.373; H -3.660 -3.265 -0.847; H -5.139 -2.798 -0.731; O -0.266 -5.624 -0.235; H -0.290 -6.336 0.424; H -0.207 -6.078 -1.091; O -2.113 -3.560 -0.018; H -1.588 -2.850 -0.449; H -1.555 -4.365 -0.103; O -1.717 -2.298 2.416; H -0.763 -2.113 2.285; H -1.939 -2.856 1.633; O -0.234 2.398 -3.347; H -1.054 2.492 -3.855; H 0.179 1.558 -3.666; O 2.969 -2.408 -1.693; H 2.551 -1.526 -1.556; H 2.731 -2.653 -2.601; O -3.315 1.460 -0.634; H -3.946 2.190 -0.546; H -2.422 1.867 -0.725; O 0.806 -0.053 -3.868; H 1.535 -0.377 -4.450; H -0.017 -0.546 -4.118; O 1.692 -3.676 0.371; H 1.028 -4.344 0.094; H 2.132 -3.350 -0.450"}], "run_times": ["a search by a learned potential (OrbMol-v2, with a cheap continuum), with single points by B3LYP-D4 in C-PCM water in PySCF, 2 runs (3 to 22 atoms): 18 to 226 s each on 8 vCPUs (AMD EPYC).", "relaxation of the likeliest forms by B3LYP-D4 in C-PCM water, in PySCF, 2 runs (19 to 25 atoms): 254 to 412 s each on 8 vCPUs (AMD EPYC).", "a search by a learned potential (OrbMol-v2, with a cheap continuum), with single points and forces by B3LYP-D4 in C-PCM water in PySCF (19 atoms): 164 s on 8 vCPUs (AMD EPYC).", "relaxation of the likeliest forms by B3LYP-D4 in C-PCM water, in PySCF (3 atoms): 17 s on 4 vCPUs (AMD EPYC).", "vibrations by B3LYP-D4 in C-PCM water, in PySCF (3 atoms): 5 s on 4 vCPUs (AMD EPYC).", "def2-TZVPD single points in PySCF, in four functionals in SMD water, and in ωB97M-V also in C-PCM and a vacuum, 7 runs (3 to 25 atoms): 11 to 712 s each on 4 vCPUs (AMD EPYC, Intel Xeon).", "vibrations by B3LYP-D4 in C-PCM water, in PySCF, 5 runs (16 to 32 atoms): 155 to 1,247 s each on 16 vCPUs (AMD EPYC).", "a search of outer waters by a learned potential (OrbMol-v2, with a cheap continuum), 8 runs (55 to 71 atoms): 721 to 1,851 s each on 32 vCPUs (AMD EPYC, Intel Xeon).", "relaxation with outer waters by B3LYP-D4 in C-PCM water, in PySCF, 6 runs (55 to 61 atoms): 635 to 827 s each on 16 vCPUs (AMD EPYC, Intel Xeon).", "vibrations with outer waters by B3LYP-D4 in C-PCM water, in PySCF, 19 runs (55 to 68 atoms): 1,572 to 4,198 s each on 32 vCPUs (AMD EPYC, Intel Xeon).", "def2-TZVPD single points in PySCF, in three functionals in SMD water, 3 runs (55 atoms): 1,024 to 1,275 s each on 16 vCPUs (AMD EPYC, Intel Xeon).", "a search by a learned potential (OrbMol-v2, with a cheap continuum), with single points by B3LYP-D4 in C-PCM water in PySCF (25 atoms): 174 s on 16 vCPUs (AMD EPYC).", "def2-TZVPD single points in PySCF, in three functionals in SMD water, 5 runs (61 to 71 atoms): 753 to 1,413 s each on 32 vCPUs (AMD EPYC, Intel Xeon).", "a search by a learned potential (OrbMol-v2, with a cheap continuum), with single points and forces by B3LYP-D4 in C-PCM water in PySCF (41 atoms): 1,052 s on 16 vCPUs (AMD EPYC).", "relaxation of the likeliest forms by B3LYP-D4 in C-PCM water, in PySCF (38 atoms): 1,187 s on 16 vCPUs (AMD EPYC).", "def2-TZVPD single points in PySCF, in four functionals in SMD water, and in ωB97M-V also in C-PCM and a vacuum, 4 runs (29 to 38 atoms): 456 to 1,629 s each on 8 vCPUs (AMD EPYC).", "vibrations by B3LYP-D4 in C-PCM water, in PySCF (35 atoms): 1,306 s on 32 vCPUs (AMD EPYC).", "relaxation with outer waters by B3LYP-D4 in C-PCM water, in PySCF, 2 runs (68 to 71 atoms): 870 to 890 s each on 32 vCPUs (AMD EPYC)."]}